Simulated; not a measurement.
{"formula": "Y4TiSi2O9F6", "space_group": "Cmcm", "property": "infrared spectrum", "method": {"name": "r²SCAN, from the harmonic vibrations at Γ and the Born charges", "program": "dft", "known_error": "In our tests of r²SCAN on 200 measured infrared and Raman lines of 41 crystals, half of the frequencies were within 1.6% and nine in ten within 7%, soft ones worst, but no intensity was compared with a measurement."}, "notes": ["By symmetry, the optical modes are 19Ag + 19B1g + 11B2g + 14B3g, seen in Raman spectra alone; 15B1u + 20B2u + 19B3u, seen in infrared spectra alone; and 12Au, seen in neither.", "Only a few kinds of bond are examined in naming a mode's motion, so it may also stretch others.", "The lines are at their harmonic, transverse frequencies. Stability away from Γ wasn't calculated. Intensities are areas, averaged over directions and for a mole of the formula as it's written. A relative one has the largest as 100, and is null where symmetry forbids the line. Brackets give the direction of the field that is absorbed. Only the main shares of the kinetic energy are given.", "The remaining notes are on the crystal's structure and ground state.", "In a wide-gap oxide of Ti, V, Nb, Ta, Mo or W, the gap in r²SCAN is typically 0 to 15% below the measured edge of absorption, by our tests."], "caution": "Some of these results are doubtful; see the notes after them.", "structure": {"cell": {"a": 14.89, "b": 10.583, "c": 7.05}, "sites": [["Y", "8g", 0.1301, 0.2071, 0.25], ["Y", "8g", 0.1462, 0.5645, 0.25], ["Ti", "4a", 0, 0, 0], ["Si", "8g", 0.157, 0.8797, 0.25], ["O", "4c", 0, 0.0631, 0.25], ["O", "8g", 0.2086, 0.0147, 0.25], ["O", "8g", 0.2189, 0.7533, 0.25], ["O", "16h", 0.0942, 0.1268, 0.5573], ["F", "4c", 0, 0.3042, 0.25], ["F", "4c", 0, 0.5898, 0.25], ["F", "16h", 0.1417, 0.3873, 0.0618]], "relaxed_in": "r²SCAN", "starting_structure": "a calculated one from the Materials Project"}, "values": {"infrared_active_lines": 54, "strongest_line_cm-1": 516, "its_intensity_km_per_mol": 1686, "total_intensity_km_per_mol": 17448, "highest_polar_longitudinal_frequency_cm-1": 1001, "lines": [{"frequency_cm-1": 82, "symmetry": "B2g", "relative_intensity": null, "raman_active": true, "kinetic_energy": "Y 80%, F 17%"}, {"frequency_cm-1": 94, "symmetry": "B1g", "relative_intensity": null, "raman_active": true, "kinetic_energy": "Y 72%, F 18%"}, {"frequency_cm-1": 97, "symmetry": "B3g", "relative_intensity": null, "raman_active": true, "kinetic_energy": "F 87%"}, {"frequency_cm-1": 98, "symmetry": "B1u (∥ c)", "relative_intensity": 0, "raman_active": false, "kinetic_energy": "F 85%"}, {"frequency_cm-1": 116, "symmetry": "Au", "relative_intensity": null, "raman_active": false, "kinetic_energy": "Y 83%"}, {"frequency_cm-1": 117, "symmetry": "B1u (∥ c)", "relative_intensity": 0, "raman_active": false, "kinetic_energy": "F 31%, Y 27%, Ti 18%"}, {"frequency_cm-1": 119, "symmetry": "Ag", "relative_intensity": null, "raman_active": true, "kinetic_energy": "F 48%, Y 44%"}, {"frequency_cm-1": 122, "symmetry": "B1g", "relative_intensity": null, "raman_active": true, "kinetic_energy": "Y 79%, F 15%"}, {"frequency_cm-1": 123, "symmetry": "B2u (∥ b)", "relative_intensity": 3, "raman_active": false, "kinetic_energy": "F 77%"}, {"frequency_cm-1": 124, "symmetry": "B3g", "relative_intensity": null, "raman_active": true, "kinetic_energy": "F 57%, Y 40%"}, {"frequency_cm-1": 133, "symmetry": "B2u (∥ b)", "relative_intensity": 1, "raman_active": false, "kinetic_energy": "Y 38%, F 32%, O 17%"}, {"frequency_cm-1": 134, "symmetry": "B1u (∥ c)", "relative_intensity": 11, "raman_active": false, "kinetic_energy": "F 53%, Y 21%, Ti 18%"}, {"frequency_cm-1": 136, "symmetry": "Ag", "relative_intensity": null, "raman_active": true, "kinetic_energy": "Y 47%, F 46%"}, {"frequency_cm-1": 140, "symmetry": "Au", "relative_intensity": null, "raman_active": false, "kinetic_energy": "O 62%, Si 16%"}, {"frequency_cm-1": 142, "symmetry": "B1g", "relative_intensity": null, "raman_active": true, "kinetic_energy": "Y 57%, F 27%"}, {"frequency_cm-1": 142, "symmetry": "B1u (∥ c)", "relative_intensity": 0, "raman_active": false, "kinetic_energy": "Y 40%, F 33%, Ti 19%"}, {"frequency_cm-1": 143, "symmetry": "B3u (∥ a)", "relative_intensity": 0, "raman_active": false, "kinetic_energy": "Y 73%"}, {"frequency_cm-1": 144, "symmetry": "B2g", "relative_intensity": null, "raman_active": true, "kinetic_energy": "Y 78%"}, {"frequency_cm-1": 145, "symmetry": "B3g", "relative_intensity": null, "raman_active": true, "kinetic_energy": "F 48%, Y 48%"}, {"frequency_cm-1": 156, "symmetry": "B2g", "relative_intensity": null, "raman_active": true, "kinetic_energy": "F 72%, O 22%"}, {"frequency_cm-1": 158, "symmetry": "B3u (∥ a)", "relative_intensity": 0, "raman_active": false, "kinetic_energy": "Y 59%"}, {"frequency_cm-1": 166, "symmetry": "B2u (∥ b)", "relative_intensity": 5, "raman_active": false, "kinetic_energy": "F 50%, Y 40%"}, {"frequency_cm-1": 171, "symmetry": "Ag", "relative_intensity": null, "raman_active": true, "kinetic_energy": "Y 47%, F 44%"}, {"frequency_cm-1": 174, "symmetry": "B3u (∥ a)", "relative_intensity": 0, "raman_active": false, "kinetic_energy": "Y 77%"}, {"frequency_cm-1": 193, "symmetry": "Ag", "relative_intensity": null, "raman_active": true, "kinetic_energy": "Y 51%, F 44%"}, {"frequency_cm-1": 194, "symmetry": "B1u (∥ c)", "relative_intensity": 23, "raman_active": false, "kinetic_energy": "Ti 61%, O 19%"}, {"frequency_cm-1": 194, "symmetry": "B2u (∥ b)", "relative_intensity": 2, "raman_active": false, "kinetic_energy": "F 48%, Y 37%"}, {"frequency_cm-1": 196, "symmetry": "B3g", "relative_intensity": null, "raman_active": true, "kinetic_energy": "O 38%, F 34%, Y 21%"}, {"frequency_cm-1": 198, "symmetry": "B1g", "relative_intensity": null, "raman_active": true, "kinetic_energy": "Y 46%, F 37%"}, {"frequency_cm-1": 203, "symmetry": "Au", "relative_intensity": null, "raman_active": false, "kinetic_energy": "F 63%, O 17%"}, {"frequency_cm-1": 210, "symmetry": "B1u (∥ c)", "relative_intensity": 14, "raman_active": false, "kinetic_energy": "O 46%, F 43%"}, {"frequency_cm-1": 213, "symmetry": "B3u (∥ a)", "relative_intensity": 15, "raman_active": false, "kinetic_energy": "F 63%, Y 34%"}, {"frequency_cm-1": 214, "symmetry": "B1g", "relative_intensity": null, "raman_active": true, "kinetic_energy": "Y 56%, F 30%"}, {"frequency_cm-1": 214, "symmetry": "Ag", "relative_intensity": null, "raman_active": true, "kinetic_energy": "Y 86%"}, {"frequency_cm-1": 217, "symmetry": "B2g", "relative_intensity": null, "raman_active": true, "kinetic_energy": "O 65%, F 17%"}, {"frequency_cm-1": 217, "symmetry": "B2u (∥ b)", "relative_intensity": 0, "raman_active": false, "kinetic_energy": "Y 62%, F 19%"}, {"frequency_cm-1": 223, "symmetry": "B1u (∥ c)", "relative_intensity": 9, "raman_active": false, "kinetic_energy": "F 60%, O 25%"}, {"frequency_cm-1": 226, "symmetry": "B3u (∥ a)", "relative_intensity": 53, "raman_active": false, "kinetic_energy": "Y 63%, O 26%"}, {"frequency_cm-1": 228, "symmetry": "B2u (∥ b)", "relative_intensity": 15, "raman_active": false, "kinetic_energy": "Y 51%, O 29%"}, {"frequency_cm-1": 229, "symmetry": "Au", "relative_intensity": null, "raman_active": false, "kinetic_energy": "O 50%, F 26%"}, {"frequency_cm-1": 239, "symmetry": "B2g", "relative_intensity": null, "raman_active": true, "kinetic_energy": "O 86%", "motion": "turns SiO₄ groups"}, {"frequency_cm-1": 240, "symmetry": "Au", "relative_intensity": null, "raman_active": false, "kinetic_energy": "Y 56%, O 32%"}, {"frequency_cm-1": 240, "symmetry": "Ag", "relative_intensity": null, "raman_active": true, "kinetic_energy": "F 43%, Y 39%"}, {"frequency_cm-1": 246, "symmetry": "B3g", "relative_intensity": null, "raman_active": true, "kinetic_energy": "O 67%, F 30%", "motion": "turns SiO₄ groups"}, {"frequency_cm-1": 251, "symmetry": "B1g", "relative_intensity": null, "raman_active": true, "kinetic_energy": "O 43%, Y 42%"}, {"frequency_cm-1": 261, "symmetry": "B1u (∥ c)", "relative_intensity": 19, "raman_active": false, "kinetic_energy": "O 73%, Ti 18%"}, {"frequency_cm-1": 262, "symmetry": "B3g", "relative_intensity": null, "raman_active": true, "kinetic_energy": "Y 51%, O 27%, Si 15%"}, {"frequency_cm-1": 264, "symmetry": "Au", "relative_intensity": null, "raman_active": false, "kinetic_energy": "O 60%, Ti 18%"}, {"frequency_cm-1": 265, "symmetry": "B2u (∥ b)", "relative_intensity": 1, "raman_active": false, "kinetic_energy": "O 43%, Y 29%"}, {"frequency_cm-1": 266, "symmetry": "B2g", "relative_intensity": null, "raman_active": true, "kinetic_energy": "F 66%, O 27%"}, {"frequency_cm-1": 269, "symmetry": "B3g", "relative_intensity": null, "raman_active": true, "kinetic_energy": "F 61%, O 24%"}, {"frequency_cm-1": 271, "symmetry": "B3u (∥ a)", "relative_intensity": 6, "raman_active": false, "kinetic_energy": "O 71%, Si 16%", "motion": "shifts SiO₄ groups"}, {"frequency_cm-1": 286, "symmetry": "B1u (∥ c)", "relative_intensity": 8, "raman_active": false, "kinetic_energy": "F 79%"}, {"frequency_cm-1": 286, "symmetry": "Au", "relative_intensity": null, "raman_active": false, "kinetic_energy": "O 41%, Ti 29%, Y 22%"}, {"frequency_cm-1": 290, "symmetry": "Ag", "relative_intensity": null, "raman_active": true, "kinetic_energy": "O 54%, Si 21%, Y 19%", "motion": "shifts SiO₄ groups"}, {"frequency_cm-1": 295, "symmetry": "B2u (∥ b)", "relative_intensity": 94, "raman_active": false, "kinetic_energy": "F 51%, Y 28%"}, {"frequency_cm-1": 298, "symmetry": "B1g", "relative_intensity": null, "raman_active": true, "kinetic_energy": "F 57%, O 33%"}, {"frequency_cm-1": 301, "symmetry": "B2g", "relative_intensity": null, "raman_active": true, "kinetic_energy": "O 63%, F 36%", "motion": "turns SiO₄ groups"}, {"frequency_cm-1": 306, "symmetry": "B3g", "relative_intensity": null, "raman_active": true, "kinetic_energy": "F 57%, O 31%"}, {"frequency_cm-1": 309, "symmetry": "Au", "relative_intensity": null, "raman_active": false, "kinetic_energy": "F 84%"}, {"frequency_cm-1": 312, "symmetry": "B3u (∥ a)", "relative_intensity": 12, "raman_active": false, "kinetic_energy": "O 47%, F 38%"}, {"frequency_cm-1": 314, "symmetry": "B1u (∥ c)", "relative_intensity": 44, "raman_active": false, "kinetic_energy": "O 65%, Ti 20%"}, {"frequency_cm-1": 318, "symmetry": "B1g", "relative_intensity": null, "raman_active": true, "kinetic_energy": "O 92%"}, {"frequency_cm-1": 319, "symmetry": "B2u (∥ b)", "relative_intensity": 6, "raman_active": false, "kinetic_energy": "O 44%, Y 21%, Si 18%"}, {"frequency_cm-1": 320, "symmetry": "Ag", "relative_intensity": null, "raman_active": true, "kinetic_energy": "O 52%, Si 25%", "motion": "shifts SiO₄ groups"}, {"frequency_cm-1": 329, "symmetry": "B1g", "relative_intensity": null, "raman_active": true, "kinetic_energy": "O 55%, Si 36%", "motion": "shifts SiO₄ groups"}, {"frequency_cm-1": 333, "symmetry": "Ag", "relative_intensity": null, "raman_active": true, "kinetic_energy": "F 70%"}, {"frequency_cm-1": 337, "symmetry": "B2g", "relative_intensity": null, "raman_active": true, "kinetic_energy": "F 81%, Y 17%"}, {"frequency_cm-1": 340, "symmetry": "B3g", "relative_intensity": null, "raman_active": true, "kinetic_energy": "O 70%, F 23%", "motion": "turns SiO₄ groups"}, {"frequency_cm-1": 341, "symmetry": "B1u (∥ c)", "relative_intensity": 40, "raman_active": false, "kinetic_energy": "F 82%, Y 16%"}, {"frequency_cm-1": 346, "symmetry": "B3u (∥ a)", "relative_intensity": 3, "raman_active": false, "kinetic_energy": "O 50%, F 26%"}, {"frequency_cm-1": 357, "symmetry": "B1g", "relative_intensity": null, "raman_active": true, "kinetic_energy": "O 53%, F 33%"}, {"frequency_cm-1": 363, "symmetry": "B2u (∥ b)", "relative_intensity": 3, "raman_active": false, "kinetic_energy": "O 35%, F 31%, Ti 25%"}, {"frequency_cm-1": 363, "symmetry": "B3u (∥ a)", "relative_intensity": 2, "raman_active": false, "kinetic_energy": "O 65%, F 28%"}, {"frequency_cm-1": 363, "symmetry": "B1u (∥ c)", "relative_intensity": 0, "raman_active": false, "kinetic_energy": "O 89%", "motion": "bends SiO₄ groups"}, {"frequency_cm-1": 367, "symmetry": "B2u (∥ b)", "relative_intensity": 0, "raman_active": false, "kinetic_energy": "F 42%, O 25%, Y 15%"}, {"frequency_cm-1": 370, "symmetry": "Ag", "relative_intensity": null, "raman_active": true, "kinetic_energy": "F 45%, Y 26%, O 24%"}, {"frequency_cm-1": 375, "symmetry": "B1g", "relative_intensity": null, "raman_active": true, "kinetic_energy": "F 60%, O 37%"}, {"frequency_cm-1": 380, "symmetry": "Ag", "relative_intensity": null, "raman_active": true, "kinetic_energy": "O 56%, F 37%"}, {"frequency_cm-1": 384, "symmetry": "B2g", "relative_intensity": null, "raman_active": true, "kinetic_energy": "O 84%", "motion": "bends SiO₄ groups"}, {"frequency_cm-1": 386, "symmetry": "B2u (∥ b)", "relative_intensity": 7, "raman_active": false, "kinetic_energy": "O 57%, Ti 20%, F 16%"}, {"frequency_cm-1": 391, "symmetry": "B3u (∥ a)", "relative_intensity": 43, "raman_active": false, "kinetic_energy": "F 44%, Ti 27%, O 19%"}, {"frequency_cm-1": 395, "symmetry": "Au", "relative_intensity": null, "raman_active": false, "kinetic_energy": "F 95%"}, {"frequency_cm-1": 396, "symmetry": "B3g", "relative_intensity": null, "raman_active": true, "kinetic_energy": "F 91%"}, {"frequency_cm-1": 397, "symmetry": "B3u (∥ a)", "relative_intensity": 32, "raman_active": false, "kinetic_energy": "F 59%, O 22%"}, {"frequency_cm-1": 412, "symmetry": "B1g", "relative_intensity": null, "raman_active": true, "kinetic_energy": "O 46%, F 39%"}, {"frequency_cm-1": 424, "symmetry": "B3u (∥ a)", "relative_intensity": 0, "raman_active": false, "kinetic_energy": "F 53%, O 32%"}, {"frequency_cm-1": 425, "symmetry": "B2u (∥ b)", "relative_intensity": 0, "raman_active": false, "kinetic_energy": "O 52%, F 39%"}, {"frequency_cm-1": 431, "symmetry": "Ag", "relative_intensity": null, "raman_active": true, "kinetic_energy": "O 86%"}, {"frequency_cm-1": 432, "symmetry": "Au", "relative_intensity": null, "raman_active": false, "kinetic_energy": "O 96%", "motion": "bends SiO₄ groups"}, {"frequency_cm-1": 447, "symmetry": "B1g", "relative_intensity": null, "raman_active": true, "kinetic_energy": "F 82%"}, {"frequency_cm-1": 450, "symmetry": "B2u (∥ b)", "relative_intensity": 0, "raman_active": false, "kinetic_energy": "F 54%, O 44%"}, {"frequency_cm-1": 455, "symmetry": "B3g", "relative_intensity": null, "raman_active": true, "kinetic_energy": "O 92%", "motion": "bends SiO₄ groups"}, {"frequency_cm-1": 457, "symmetry": "B3u (∥ a)", "relative_intensity": 43, "raman_active": false, "kinetic_energy": "F 49%, O 35%, Si 16%"}, {"frequency_cm-1": 460, "symmetry": "B1g", "relative_intensity": null, "raman_active": true, "kinetic_energy": "F 61%, O 22%, Si 15%"}, {"frequency_cm-1": 463, "symmetry": "Ag", "relative_intensity": null, "raman_active": true, "kinetic_energy": "F 70%, O 28%"}, {"frequency_cm-1": 495, "symmetry": "B3u (∥ a)", "relative_intensity": 9, "raman_active": false, "kinetic_energy": "F 75%"}, {"frequency_cm-1": 498, "symmetry": "Ag", "relative_intensity": null, "raman_active": true, "kinetic_energy": "O 79%", "motion": "bends SiO₄ groups"}, {"frequency_cm-1": 516, "symmetry": "B1u (∥ c)", "relative_intensity": 100, "raman_active": false, "kinetic_energy": "O 96%", "motion": "stretches Ti–O"}, {"frequency_cm-1": 526, "symmetry": "B2u (∥ b)", "relative_intensity": 0, "raman_active": false, "kinetic_energy": "O 77%", "motion": "bends SiO₄ groups"}, {"frequency_cm-1": 536, "symmetry": "B2g", "relative_intensity": null, "raman_active": true, "kinetic_energy": "O 74%, Si 24%", "motion": "bends SiO₄ groups"}, {"frequency_cm-1": 544, "symmetry": "B1g", "relative_intensity": null, "raman_active": true, "kinetic_energy": "O 71%, F 16%", "motion": "bends SiO₄ groups"}, {"frequency_cm-1": 547, "symmetry": "B3u (∥ a)", "relative_intensity": 6, "raman_active": false, "kinetic_energy": "O 76%, Si 17%", "motion": "bends SiO₄ groups"}, {"frequency_cm-1": 549, "symmetry": "Ag", "relative_intensity": null, "raman_active": true, "kinetic_energy": "O 76%", "motion": "bends SiO₄ groups"}, {"frequency_cm-1": 558, "symmetry": "B1u (∥ c)", "relative_intensity": 45, "raman_active": false, "kinetic_energy": "O 63%, Si 28%", "motion": "bends SiO₄ groups"}, {"frequency_cm-1": 559, "symmetry": "B3g", "relative_intensity": null, "raman_active": true, "kinetic_energy": "O 75%, Si 22%", "motion": "bends SiO₄ groups"}, {"frequency_cm-1": 561, "symmetry": "Au", "relative_intensity": null, "raman_active": false, "kinetic_energy": "O 67%, Si 19%", "motion": "bends SiO₄ groups"}, {"frequency_cm-1": 565, "symmetry": "B2u (∥ b)", "relative_intensity": 3, "raman_active": false, "kinetic_energy": "O 49%, Ti 29%, Si 18%", "motion": "bends SiO₄ groups"}, {"frequency_cm-1": 573, "symmetry": "B3u (∥ a)", "relative_intensity": 3, "raman_active": false, "kinetic_energy": "O 81%", "motion": "bends SiO₄ groups"}, {"frequency_cm-1": 580, "symmetry": "B1g", "relative_intensity": null, "raman_active": true, "kinetic_energy": "O 77%", "motion": "bends SiO₄ groups"}, {"frequency_cm-1": 606, "symmetry": "Ag", "relative_intensity": null, "raman_active": true, "kinetic_energy": "O 87%", "motion": "bends SiO₄ groups"}, {"frequency_cm-1": 616, "symmetry": "B2u (∥ b)", "relative_intensity": 25, "raman_active": false, "kinetic_energy": "O 51%, Ti 33%", "motion": "stretches Ti–O"}, {"frequency_cm-1": 745, "symmetry": "B3g", "relative_intensity": null, "raman_active": true, "kinetic_energy": "O 86%", "motion": "stretches Ti–O"}, {"frequency_cm-1": 825, "symmetry": "Au", "relative_intensity": null, "raman_active": false, "kinetic_energy": "O 56%, Si 43%", "motion": "stretches Si–O antisymmetrically"}, {"frequency_cm-1": 834, "symmetry": "B2g", "relative_intensity": null, "raman_active": true, "kinetic_energy": "O 62%, Si 38%", "motion": "stretches Si–O antisymmetrically"}, {"frequency_cm-1": 837, "symmetry": "B3u (∥ a)", "relative_intensity": 82, "raman_active": false, "kinetic_energy": "O 72%, Si 28%", "motion": "stretches Si–O"}, {"frequency_cm-1": 847, "symmetry": "B1u (∥ c)", "relative_intensity": 87, "raman_active": false, "kinetic_energy": "O 63%, Si 37%", "motion": "stretches Si–O antisymmetrically"}, {"frequency_cm-1": 848, "symmetry": "B1g", "relative_intensity": null, "raman_active": true, "kinetic_energy": "O 69%, Si 31%", "motion": "stretches Si–O antisymmetrically"}, {"frequency_cm-1": 859, "symmetry": "B2u (∥ b)", "relative_intensity": 2, "raman_active": false, "kinetic_energy": "O 88%", "motion": "stretches Si–O"}, {"frequency_cm-1": 868, "symmetry": "B1g", "relative_intensity": null, "raman_active": true, "kinetic_energy": "O 90%", "motion": "stretches Si–O"}, {"frequency_cm-1": 878, "symmetry": "Ag", "relative_intensity": null, "raman_active": true, "kinetic_energy": "O 99%", "motion": "stretches Si–O symmetrically"}, {"frequency_cm-1": 882, "symmetry": "B3u (∥ a)", "relative_intensity": 37, "raman_active": false, "kinetic_energy": "O 83%", "motion": "stretches Si–O"}, {"frequency_cm-1": 917, "symmetry": "B2u (∥ b)", "relative_intensity": 66, "raman_active": false, "kinetic_energy": "O 63%, Si 36%", "motion": "stretches Si–O antisymmetrically"}, {"frequency_cm-1": 927, "symmetry": "Ag", "relative_intensity": null, "raman_active": true, "kinetic_energy": "O 53%, Si 47%", "motion": "stretches Si–O antisymmetrically"}, {"frequency_cm-1": 930, "symmetry": "B2u (∥ b)", "relative_intensity": 51, "raman_active": false, "kinetic_energy": "O 63%, Si 36%", "motion": "stretches Si–O antisymmetrically"}, {"frequency_cm-1": 942, "symmetry": "Ag", "relative_intensity": null, "raman_active": true, "kinetic_energy": "O 63%, Si 36%", "motion": "stretches Si–O antisymmetrically"}, {"frequency_cm-1": 944, "symmetry": "B3g", "relative_intensity": null, "raman_active": true, "kinetic_energy": "O 74%, Si 26%", "motion": "stretches Si–O antisymmetrically"}, {"frequency_cm-1": 989, "symmetry": "B3u (∥ a)", "relative_intensity": 0, "raman_active": false, "kinetic_energy": "O 58%, Si 41%", "motion": "stretches Si–O antisymmetrically"}, {"frequency_cm-1": 993, "symmetry": "B1g", "relative_intensity": null, "raman_active": true, "kinetic_energy": "O 58%, Si 41%", "motion": "stretches Si–O antisymmetrically"}]}, "ground_state": {"method": "r²SCAN", "program": "dft", "energy_above_hull_meV_per_atom": 0, "magnetic_order": "none"}, "notes_on_the_results": {"notes": ["The second strongest line, at 295 cm⁻¹, is 94% as strong as the strongest, so a small error could make them change places.", "The Born charges, as means over directions and each element's atoms, are 3.82 for Y, 5.26 for Ti, 3.44 for Si, −2.15 for O and −1.34 for F. A line's dipole needn't follow from the mean Born charges, since their principal values run from 3.84 to 7.07 for Ti, from −5.27 to −1.02 for O and from −2.61 to −0.69 for F."]}, "run_times": {"this_property": ["r²SCAN DFPT Γ-point phonons, permittivity and Born charges with their ground state (44 atoms, 24 k-points, further k-points of its own for the field's response): 2.7 min on 16 vCPUs (AMD EPYC)."]}}